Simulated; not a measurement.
{"material": "amorphous B₆₂La₂₄Si₇Ti₇ oxide", "nominal_atomic_percent": {"B": 24.12, "La": 9.34, "O": 61.09, "Si": 2.72, "Ti": 2.72}, "how_its_cells_were_made": "The learned potential PET-MAD-S 1.6 cooled 6 melts of about 102 atoms (starting temperature 3100 to 3700 K) at 84 to 100 K/ps, with its pressure corrected to DFT's, to 45% of their starting temperature, and then to 300 K in a few ps. VASP, in r²SCAN+rVV10 without spin, then relaxed each glass's atoms and volume at 0 K. Springs kept the hot anions from pairing. So fast a quench leaves more disorder than a real glass has, and the composition may really crystallise or unmix.", "cell": "Number 2 of 6. One cell's values scatter about the glass's.", "atoms_in_the_cell": {"B": 24, "La": 10, "O": 61, "Si": 2, "Ti": 3}, "structure": {"method": "A learned potential's quench, last relaxed in r²SCAN+rVV10 by our DFT code.", "cubic_cell_side_angstrom": 10.651, "positions_angstrom": {"B": [[3.37, 0.03, 8.06], [0.73, 1.83, 0.56], [2.43, 9.18, 1.79], [2.52, 4.42, 3.29], [3.85, 8.82, 0.57], [7.44, 9.4, 9.84], [0.96, 8.5, 3.64], [8.76, 3.5, 0.89], [5.11, 9.33, 9.18], [9.86, 6.98, 2.73], [0.83, 10.57, 5.2], [3.96, 8.45, 7.22], [8.48, 4.2, 9.22], [7.0, 2.08, 4.19], [6.58, 6.51, 3.78], [9.38, 5.18, 5.68], [2.6, 0.98, 2.18], [4.42, 2.52, 1.45], [2.71, 5.22, 8.37], [0.83, 2.19, 5.34], [0.8, 7.14, 8.81], [7.07, 4.21, 5.41], [3.96, 3.62, 9.77], [6.46, 2.73, 1.73]], "La": [[7.78, 6.32, 0.59], [7.15, 7.02, 7.17], [6.5, 1.66, 9.21], [8.47, 9.2, 4.33], [4.33, 9.02, 4.2], [1.88, 6.3, 5.74], [0.29, 1.75, 8.41], [1.2, 5.1, 0.65], [3.84, 2.71, 6.32], [10.15, 9.53, 0.53]], "O": [[4.72, 3.15, 8.78], [0.33, 10.43, 6.49], [6.41, 3.14, 4.81], [5.34, 3.54, 2.13], [8.92, 8.76, 6.69], [1.37, 1.18, 1.6], [1.15, 2.89, 6.43], [4.77, 8.22, 8.31], [2.99, 4.35, 4.54], [5.02, 8.89, 10.56], [3.1, 4.76, 9.6], [7.67, 10.46, 0.06], [10.54, 7.47, 3.83], [3.8, 3.1, 0.35], [7.15, 2.03, 2.83], [6.42, 9.61, 2.83], [0.35, 7.19, 10.06], [7.41, 7.13, 4.64], [2.63, 1.15, 7.95], [2.86, 10.35, 2.59], [1.17, 8.66, 2.17], [6.29, 9.45, 5.84], [8.84, 10.6, 2.4], [3.22, 9.63, 7.14], [9.99, 5.7, 2.27], [1.28, 3.92, 2.88], [10.32, 1.18, 0.03], [6.95, 5.58, 2.82], [0.38, 9.75, 4.23], [8.58, 3.0, 8.62], [9.29, 4.28, 10.51], [0.61, 8.03, 7.76], [9.2, 5.92, 6.74], [3.19, 4.85, 7.2], [1.59, 1.05, 4.97], [3.65, 8.26, 1.83], [6.41, 5.0, 6.23], [5.44, 6.07, 0.68], [7.73, 5.29, 9.04], [2.12, 8.12, 4.32], [7.36, 0.95, 4.88], [8.42, 4.34, 5.02], [9.03, 7.84, 2.06], [1.14, 2.94, 10.52], [3.92, 7.56, 6.22], [8.12, 8.25, 9.95], [2.6, 9.43, 0.33], [10.57, 5.07, 4.97], [3.1, 5.19, 2.28], [5.22, 6.77, 3.68], [4.37, 10.56, 9.0], [7.4, 3.3, 0.77], [9.47, 3.17, 1.97], [1.58, 6.05, 8.36], [6.54, 9.67, 8.85], [5.97, 1.35, 7.08], [3.56, 1.93, 2.37], [10.38, 2.4, 4.55], [10.03, 10.16, 8.77], [4.68, 0.71, 4.99], [5.7, 1.65, 1.05]], "Si": [[6.04, 0.38, 5.8], [10.22, 9.28, 7.44]], "Ti": [[7.19, 0.19, 1.88], [5.01, 5.5, 2.22], [10.19, 3.89, 3.53]]}}, "density": {"method": "The volume that VASP's r²SCAN+rVV10 gave after the learned potential's quench.", "known_error": "It was 4% from the measured density (root mean square) in 45 oxide glasses and dense films.", "g_per_cm3": 3.88}, "thermal_conductivity": {"method": "Calculated by the harmonic theory of Allen and Feldman, in r²SCAN+rVV10 without spin, by our plane-wave PAW DFT code. That relaxed the cell's atoms again at its volume, to 0.003 eV/Å, and found its force constants by perturbation theory, at 500 eV and Γ. They were interpolated to 4×4×4 wavevectors, with the long-ranged forces of the Born charges. A mode's diffusivity sums its couplings to the others by the heat flux, and we gave that sum's delta function a Gaussian's standard deviation of 1.5 meV, which is four spacings of the lower half of the modes. The modes have Bose–Einstein statistics, and the structure is frozen at every temperature. Anharmonicity, the long free paths of sound waves, any electrons' heat and a film's interfaces are left out.", "known_error": "It usually reads low, and it failed its check on films. For about 55 bulk oxide glasses at room temperature, it gave a median 0.8 of the measured value, and 0.65 to 1.1 for eight in ten. About a quarter of those were measured as diffusivities, which we multiplied by our own heat capacities. For 19 oxide and nitride films the median was 0.8 too, but that range was 0.5 to 1.6, and it predicted the changes between one laboratory's films no better than assuming none. In–Zn and In–Ga–Zn oxides read 0.45 to 0.75, and no oxide of Hf or Zr could be checked. Other temperatures are nearly unchecked, and the cold values can be much lower still, as Si₃N₄'s was at 100 K.", "at_300_k_w_per_m_k": 0.587, "along_x_y_and_z_at_300_k_w_per_m_k": [0.574, 0.582, 0.606], "by_temperature_w_per_m_k": {"100 K": 0.347, "150 K": 0.443, "200 K": 0.506, "250 K": 0.552, "300 K": 0.587, "400 K": 0.638, "500 K": 0.673, "600 K": 0.697}}, "dielectric_response": {"method": "Perturbation theory in r²SCAN+rVV10 by our DFT code, on a shifted 2×2×2 mesh, with the ions' part from the harmonic modes at Γ. One soft mode can dominate that part in a cell.", "known_error": "These weren't themselves checked against measurements. In 356 oxide cells both constants were a median 2% above those of a method in VASP, whose static constant erred by about 25% against measured oxides. That one was 1.6 to 1.8 times too high for five of nine films with much La or Zr, and only 0.4 to 0.6 of the four highest measured constants, those of Nb₂O₅, SrTa₂O₆, LaLuO₃ and a bismuth borate.", "electronic_dielectric_constant": 3.14, "static_dielectric_constant": 10.5, "mean_born_charges_e": {"B": 2.29, "La": 4.09, "O": -1.87, "Si": 3.2, "Ti": 3.96}}, "run_times": ["r²SCAN+rVV10 relaxation, perturbation theory with a field and Allen–Feldman sums in our DFT code (100 atoms): 367 s on 16 vCPUs (AMD EPYC)."]}